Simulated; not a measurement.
{"title": "Neutral ligand's displacement, on hydroxylated α-Al₂O₃(0001), with 15.3 bridging OH per nm²: a surface O displaces CO from Fe(CO)₅", "sort": "neutral ligand's displacement", "process": "Steps of this sort occur in a precursor's half-cycle of atomic layer deposition. These molecules and this surface are one of many combinations that were calculated for comparison, and need not be a working process.", "equation": "Fe(CO)₅ → Fe(CO)₄* + CO", "notation": "A star marks what is bound to the surface. CO is carbonyl.", "surface": "hydroxylated α-Al₂O₃(0001), with 15.3 bridging OH per nm²", "molecules": ["Fe(CO)₅, pentacarbonyliron", "CO, carbon monoxide"], "series": [{"series": "on several surfaces: a surface X displaces CO from Fe(CO)₅", "what_changes": "the surface", "here": "hydroxylated α-Al₂O₃(0001), with 15.3 bridging OH per nm²"}], "method": {"slab": "The slab was cut from the bulk crystal, with 4 Al–O₃–Al layers, of which the lowest is held. Each outer Al was replaced by three H. Its back is bare and relaxed. The cell has r²SCAN+rVV10's own lattice constants. For this record DFT relaxed all but the 35 held atoms of the slab's 154 (Al₄₉H₂₁O₈₄), in a periodic cell of 12.58 by 12.58 Å at 120° (1.37 nm²) that is 25 Å high.", "dft": "Plane-wave PAW DFT in our DFT code, with a cutoff of 540 eV (around which the plane waves fade out), the Γ point alone, Gaussian smearing of 0.01 eV and a dipole correction. Each gas is one molecule in a box, at the same cutoff. Structures were converged on r²SCAN+rVV10's own forces, to 0.03 eV/Å unless a doubt says otherwise, by our optimiser, in which a learned potential only chooses the next point. Each energy is then a single point with a search for lower electronic states, magnetic ones included. The values in HSE06-D3(BJ), rev-vdW-DF2, RPBE and ωB97M-V are such single points on r²SCAN+rVV10's structures, and not those methods' own minima or saddles. RPBE has no dispersion term, so can put a state that dispersion binds, as it does a large adsorbed molecule, far too high.", "search": "Paths were searched with the potential PET-MAD (PET-MAD-S 1.6, learned from r²SCAN without spin), with D3(BJ) added. From 6 choices of reacting atoms it relaxed 222 poses with the bonds half made, tried to climb from 38 of them to saddles, and drove the bonds from 20 other starts, and found 27 paths, repeats included. A second learned potential made 144 further searches for saddles and relaxed 200 poses of the adsorbed gas. The path that is given began as the second potential's proposal. 7 of the lowest paths were then tried in DFT. The record gives one that runs downhill from the gas if there is one, and otherwise the lowest, preferring those without side reactions. Each saddle has a negative curvature in DFT, and was followed down on both sides. A lower path, or another reaction altogether, may exist. Any barrier between the gas and the path's start wasn't searched for in DFT.", "zero_point_terms": "They are harmonic, from the vibrations of 15 atoms at and around the reacting bonds, with all the others held. Each is for r²SCAN+rVV10's own states, and needn't suit a method whose value is between others.", "warnings": "The optimiser's points go through the program's interface for dynamics, which can warn of a trajectory's energy whenever the search jumps to an unrelated structure. A real change of electronic state at a given structure shows against its single point, and is then listed as a doubt."}, "known_errors": ["This sort of step hasn't been checked against measurements. Where 17 of our saddles' energies from the gas were set against experiments, mostly for small molecules on silicon and metals, r²SCAN+rVV10 was off by 0.38 eV on average (70% of their mean size), and too low in 16. On the same structures the error was 0.30 eV (55%) in rev-vdW-DF2, 0.28 eV (51%) in RPBE.", "In 97 random steps of this kind, searched with one potential, a second search with twice the tries found a path more than 0.1 eV lower, or one with no barrier, in 16, where barriers averaged 0.9 eV. Three slower ones hadn't ended, and neither search can find a mechanism that wasn't among its routes.", "On our structures, mostly of non-metals, VASP's single points repeated 133 of r²SCAN+rVV10's barriers to 0.008 eV on average (1% of their mean size), and 159 reaction energies to 0.012 eV (1%). A finer k-mesh moved such values by under 0.01 eV on average (under 1%), and by 0.17 eV at most.", "Energies are electronic ones, extrapolated to no smearing, with no zero-point, thermal or entropy terms and no spin–orbit coupling. They hold for this slab and coverage, and the slab's size wasn't varied for this case."], "reacting_bonds": {"site_and_mechanism": "at an OH bonded to two Al", "bonds_to_form": ["Fe155–O128"], "bonds_to_break": ["Fe155–C158"]}, "outcome": "One saddle was found on the path.", "values": [{"quantity": "barrier", "definition": "The energy of the saddle less that of the path's start.", "eV": {"r²SCAN+rVV10": 1.84, "HSE06-D3(BJ)": 1.78, "rev-vdW-DF2": 1.76, "RPBE": 1.92, "ωB97M-V": 1.72}, "agreement": "The slab's 4 methods with dispersion span 0.12 eV, or 7% of r²SCAN+rVV10's value.", "zero_point_term_to_add_eV": {"r²SCAN+rVV10": -0.08}}, {"quantity": "saddle's energy from the gas", "definition": "The energy of the saddle less that of the reactants apart. It's negative where the saddle lies below the gas's level.", "eV": {"r²SCAN+rVV10": 1.25, "HSE06-D3(BJ)": 1.09, "rev-vdW-DF2": 1.29, "RPBE": 2.27, "ωB97M-V": 1.08}, "agreement": "The slab's 4 methods with dispersion agree on the sign, and span 0.21 eV, or 17% of r²SCAN+rVV10's value. RPBE, without dispersion, has the same sign as r²SCAN+rVV10.", "zero_point_term_to_add_eV": {"r²SCAN+rVV10": -0.06}}, {"quantity": "reverse barrier", "definition": "The energy of the saddle less that of the path's end.", "eV": {"r²SCAN+rVV10": 0.81, "HSE06-D3(BJ)": 0.82, "rev-vdW-DF2": 0.74, "RPBE": 0.57, "ωB97M-V": 0.83}, "agreement": "The slab's 4 methods with dispersion span 0.09 eV, or 11% of r²SCAN+rVV10's value.", "zero_point_term_to_add_eV": {"r²SCAN+rVV10": -0.01}}, {"quantity": "largest rise", "definition": "Each method's own largest rise from one state to a later one, between the reactants and the products, among the states that it calculated. In r²SCAN+rVV10 it's from the path's start to the saddle.", "eV": {"r²SCAN+rVV10": 1.84, "HSE06-D3(BJ)": 1.78, "rev-vdW-DF2": 1.76, "RPBE": 2.27, "ωB97M-V": 1.72}, "agreement": "The slab's 4 methods with dispersion span 0.12 eV, or 7% of r²SCAN+rVV10's value.", "zero_point_term_to_add_eV": {"r²SCAN+rVV10": -0.08}}, {"quantity": "adsorption energy", "definition": "The energy of the path's start less that of the reactants apart. It's negative where the gas binds, before it reacts. Only places near the reacting sites were searched.", "eV": {"r²SCAN+rVV10": -0.58, "HSE06-D3(BJ)": -0.69, "rev-vdW-DF2": -0.47, "RPBE": 0.35, "ωB97M-V": -0.64}, "agreement": "The slab's 4 methods with dispersion agree on the sign, and span 0.22 eV, or 38% of r²SCAN+rVV10's value. RPBE, without dispersion, has the opposite sign to r²SCAN+rVV10.", "zero_point_term_to_add_eV": {"r²SCAN+rVV10": 0.02}}, {"quantity": "reaction energy", "definition": "The energy of the products apart less that of the reactants apart. It's negative where the step releases energy. The surface after was relaxed from this path's end, and may not be in its lowest form.", "eV": {"r²SCAN+rVV10": 0.68, "HSE06-D3(BJ)": 0.53, "rev-vdW-DF2": 0.76, "RPBE": 1.63, "ωB97M-V": 0.48}, "agreement": "The slab's 4 methods with dispersion agree on the sign, and span 0.28 eV, or 41% of r²SCAN+rVV10's value. RPBE, without dispersion, has the same sign as r²SCAN+rVV10.", "zero_point_term_to_add_eV": {"r²SCAN+rVV10": -0.08}}, {"quantity": "reaction energy before anything leaves", "definition": "The energy of the path's end less that of the reactants apart.", "eV": {"r²SCAN+rVV10": 0.44, "HSE06-D3(BJ)": 0.27, "rev-vdW-DF2": 0.55, "RPBE": 1.7, "ωB97M-V": 0.25}, "agreement": "The slab's 4 methods with dispersion agree on the sign, and span 0.30 eV, or 68% of r²SCAN+rVV10's value. RPBE, without dispersion, has the same sign as r²SCAN+rVV10.", "zero_point_term_to_add_eV": {"r²SCAN+rVV10": -0.05}}, {"quantity": "desorption energy of what leaves", "definition": "The energy of the products apart less that of the path's end. It includes the surface's relaxation afterwards, and no barrier to it was searched for.", "eV": {"r²SCAN+rVV10": 0.24, "HSE06-D3(BJ)": 0.26, "rev-vdW-DF2": 0.21, "RPBE": -0.07, "ωB97M-V": 0.23}, "agreement": "The slab's 4 methods with dispersion agree on the sign, and span 0.05 eV, or 21% of r²SCAN+rVV10's value. RPBE, without dispersion, has the opposite sign to r²SCAN+rVV10.", "zero_point_term_to_add_eV": {"r²SCAN+rVV10": -0.03}}], "rate_constants": {"about": "log₁₀ of rates in s⁻¹ over one saddle at one site, by harmonic transition-state theory. Each takes its method's energies, and r²SCAN+rVV10's quantum vibrations of the atoms that the zero-point terms cover, with those under 50 cm⁻¹ raised to that. The spread is that of the methods with dispersion. It isn't the whole error, since tunnelling, other paths, anharmonic motion and the other atoms' entropy are left out. None is given where a barrier is too low for the theory, or from a molecule that the method binds by under 3kT. They haven't been checked against measurements, and aren't rates of growth or etching.", "tables": [{"of": "From the gas over the saddle. It's for a free site and an ideal gas at 1 Torr, and holds while adsorbed molecules mostly desorb again. None is given where they would mostly fill the site.", "rates": [{"celsius": 100, "log10_per_second": {"r²SCAN+rVV10": -15.6, "HSE06-D3(BJ)": -13.4, "rev-vdW-DF2": -16.1, "RPBE": -29.4, "ωB97M-V": -13.3}, "spread_in_decades": 2.8}, {"celsius": 200, "log10_per_second": {"r²SCAN+rVV10": -12.0, "HSE06-D3(BJ)": -10.2, "rev-vdW-DF2": -12.3, "RPBE": -22.8, "ωB97M-V": -10.1}, "spread_in_decades": 2.2}, {"celsius": 300, "log10_per_second": {"r²SCAN+rVV10": -9.5, "HSE06-D3(BJ)": -8.1, "rev-vdW-DF2": -9.8, "RPBE": -18.5, "ωB97M-V": -8.0}, "spread_in_decades": 1.8}, {"celsius": 400, "log10_per_second": {"r²SCAN+rVV10": -7.8, "HSE06-D3(BJ)": -6.6, "rev-vdW-DF2": -8.0, "RPBE": -15.4, "ωB97M-V": -6.5}, "spread_in_decades": 1.5}]}, {"of": "From the path's start over the saddle. The molecule can desorb instead, so this doesn't rank gases by how readily they react.", "rates": [{"celsius": 100, "log10_per_second": {"r²SCAN+rVV10": -10.7, "HSE06-D3(BJ)": -10.0, "rev-vdW-DF2": -9.7, "RPBE": null, "ωB97M-V": -9.1}, "spread_in_decades": 1.6}, {"celsius": 200, "log10_per_second": {"r²SCAN+rVV10": -5.6, "HSE06-D3(BJ)": -5.0, "rev-vdW-DF2": -4.8, "RPBE": null, "ωB97M-V": -4.3}, "spread_in_decades": 1.3}, {"celsius": 300, "log10_per_second": {"r²SCAN+rVV10": -2.2, "HSE06-D3(BJ)": -1.7, "rev-vdW-DF2": -1.6, "RPBE": null, "ωB97M-V": -1.2}, "spread_in_decades": 1.0}, {"celsius": 400, "log10_per_second": {"r²SCAN+rVV10": 0.1, "HSE06-D3(BJ)": 0.6, "rev-vdW-DF2": 0.7, "RPBE": null, "ωB97M-V": 1.0}, "spread_in_decades": 0.9}]}, {"of": "Backwards from the path's end over the saddle. The molecule can desorb instead, so this doesn't rank gases by how readily they react.", "rates": [{"celsius": 100, "log10_per_second": {"r²SCAN+rVV10": 1.4, "HSE06-D3(BJ)": 1.3, "rev-vdW-DF2": 2.3, "RPBE": null, "ωB97M-V": 1.1}, "spread_in_decades": 1.2}, {"celsius": 200, "log10_per_second": {"r²SCAN+rVV10": 3.7, "HSE06-D3(BJ)": 3.6, "rev-vdW-DF2": 4.4, "RPBE": null, "ωB97M-V": 3.4}, "spread_in_decades": 1.0}, {"celsius": 300, "log10_per_second": {"r²SCAN+rVV10": 5.2, "HSE06-D3(BJ)": 5.1, "rev-vdW-DF2": 5.8, "RPBE": null, "ωB97M-V": 5.0}, "spread_in_decades": 0.8}, {"celsius": 400, "log10_per_second": {"r²SCAN+rVV10": 6.2, "HSE06-D3(BJ)": 6.2, "rev-vdW-DF2": 6.8, "RPBE": null, "ωB97M-V": 6.1}, "spread_in_decades": 0.7}]}]}, "notes": ["A separate search over sites and conformers found no product of this equation alone that lies more than 0.05 eV below this path's."], "states": {"about": "All of these are r²SCAN+rVV10's, unless a key names another method. An atom's number is its place in the cell, and a bonded neighbour is any atom within about 1.3 times the sum of the covalent radii, which at a saddle can be a mere contact. Energies count from the surface before the step, with any arriving gas far away. An imaginary wavenumber is from DFT's curvature along a direction that the optimiser's model gave, so its size is a lower limit. Stiff vibrations are the harmonic ones above 1300 cm⁻¹, of the atoms around the reacting bonds alone. A slab's gap and edges are those of the whole thin slab at its k-points, surface states and underside included, so they aren't the material's own. Where a molecule has no bound empty level, its LUMO is a state of its box. The dipole is the whole cell's, and is positive where its positive end is on top.", "in_order": [{"state": "the surface before the step", "is": "a minimum", "stiff_vibrations_per_cm": [3613], "bonded_neighbours_Å": {"O128": "H151 0.97, Al109 1.82, Al100 1.93"}, "bader_charges_e": {"O128": -1.5}, "gap_eV": {"r²SCAN+rVV10": 5.0, "HSE06-D3(BJ)": 5.69}, "band_edges_from_the_vacuum_eV": {"r²SCAN+rVV10": {"highest_filled": -5.57, "lowest_empty": -0.57}, "HSE06-D3(BJ)": {"highest_filled": -6.32, "lowest_empty": -0.63}}, "dipole_e_Å": 0.84}, {"state": "the arriving gas", "is": "a molecule of FeC₅O₅", "lengths_Å": {"Fe155–C158": 1.79}, "stiff_vibrations_per_cm": [2057, 2057, 2078, 2081, 2165], "bonded_neighbours_Å": {"Fe155": "C158 1.79, C164 1.79, C162 1.79, C156 1.79, C160 1.79", "C158": "O159 1.14, Fe155 1.79"}, "bader_charges_e": {"Fe155": 0.83, "C158": 0.99}, "homo_lumo_gap_eV": {"r²SCAN+rVV10": 4.36, "HSE06-D3(BJ)": 5.42}}, {"state": "the path's start", "is": "a minimum", "energy_eV": -0.58, "lengths_Å": {"Fe155–O128": 4.04, "Fe155–C158": 1.79}, "stiff_vibrations_per_cm": [2055, 2055, 2069, 2080, 2161, 3598], "bonded_neighbours_Å": {"O128": "H151 0.97, Al109 1.82, Al100 1.94", "Fe155": "C164 1.79, C162 1.79, C158 1.79, C160 1.79, C156 1.79", "C158": "O159 1.14, Fe155 1.79"}, "bader_charges_e": {"O128": -1.5, "Fe155": 0.83, "C158": 1.02, "sum over the atoms from the gas": 0.01}, "gap_eV": {"r²SCAN+rVV10": 3.17, "HSE06-D3(BJ)": 4.48}, "dipole_e_Å": 0.86}, {"state": "the saddle", "is": "a saddle", "energy_eV": 1.25, "lengths_Å": {"Fe155–O128": 2.86, "Fe155–C158": 2.83}, "angles_deg": {"C158–Fe155–O128": 78}, "imaginary_wavenumber_per_cm": 126, "stiff_vibrations_per_cm": [1995, 2026, 2040, 2102, 2135, 3546], "bonded_neighbours_Å": {"O128": "H151 0.98, Al109 1.85, Al100 1.99", "Fe155": "C164 1.75, C162 1.75, C160 1.79, C156 1.81", "C158": "O159 1.13"}, "bader_charges_e": {"O128": -1.46, "Fe155": 0.86, "C158": 1.15}, "gap_eV": {"r²SCAN+rVV10": 1.45, "HSE06-D3(BJ)": 2.56}, "dipole_e_Å": 0.38}, {"state": "the path's end", "is": "a minimum", "energy_eV": 0.44, "lengths_Å": {"Fe155–O128": 2.14, "Fe155–C158": 6.06}, "stiff_vibrations_per_cm": [1987, 2010, 2015, 2107, 2191, 3501], "bonded_neighbours_Å": {"O128": "H151 0.98, Al109 1.87, Al100 2.06, Fe155 2.14", "Fe155": "C160 1.75, C156 1.75, C162 1.79, C164 1.79, O128 2.14", "C158": "O159 1.13"}, "bader_charges_e": {"O128": -1.43, "Fe155": 0.89, "C158": 1.21}, "gap_eV": {"r²SCAN+rVV10": 2.76, "HSE06-D3(BJ)": 4.03}, "dipole_e_Å": 0.07}, {"state": "the surface after the step", "is": "a minimum", "lengths_Å": {"Fe155–O128": 2.14}, "stiff_vibrations_per_cm": [1987, 2010, 2018, 2108, 3503], "bonded_neighbours_Å": {"O128": "H151 0.98, Al109 1.87, Al100 2.06, Fe155 2.14", "Fe155": "C160 1.75, C156 1.75, C162 1.79, C164 1.79, O128 2.14"}, "bader_charges_e": {"O128": -1.43, "Fe155": 0.89}, "gap_eV": {"r²SCAN+rVV10": 2.76, "HSE06-D3(BJ)": 4.03}, "band_edges_from_the_vacuum_eV": {"r²SCAN+rVV10": {"highest_filled": -5.56, "lowest_empty": -2.8}, "HSE06-D3(BJ)": {"highest_filled": -6.21, "lowest_empty": -2.18}}, "dipole_e_Å": 0.06}, {"state": "the leaving gas", "is": "a molecule of CO", "stiff_vibrations_per_cm": [2195], "bonded_neighbours_Å": {"C158": "O159 1.13"}, "bader_charges_e": {"C158": 1.21}, "homo_lumo_gap_eV": {"r²SCAN+rVV10": 7.82, "HSE06-D3(BJ)": 9.19}}]}, "structures": {"about": "Positions in Å of the reacting groups and the atoms that hold them, with the vacuum along +z. The slab is periodic in its plane, so two bonded atoms may be printed a cell apart. The minima and saddles are r²SCAN+rVV10's.", "the path's start": "Al100 1.80 5.19 11.37; Al109 3.57 3.13 11.72; O128 3.17 4.66 12.63; H151 3.93 5.27 12.63; Fe155 1.32 5.32 16.16; C156 0.30 6.70 15.64; O157 -0.35 7.60 15.36; C158 -0.10 4.26 15.86; O159 -1.00 3.58 15.66; C160 2.36 3.95 15.66; O161 3.04 3.07 15.41; C162 2.74 6.36 15.88; O163 3.66 7.02 15.70; C164 1.30 5.31 17.95; O165 1.28 5.31 19.09", "the saddle": "Al100 1.78 5.19 11.39; Al109 3.58 3.13 11.73; O128 3.17 4.64 12.71; H151 3.92 5.27 12.71; Fe155 2.75 5.08 15.51; C156 1.09 5.78 15.60; O157 0.04 6.23 15.70; C158 1.24 2.72 15.06; O159 1.40 1.72 15.57; C160 4.35 4.28 15.42; O161 5.37 3.77 15.41; C162 3.49 6.66 15.45; O163 4.01 7.67 15.61; C164 2.49 4.38 17.10; O165 2.39 4.05 18.19", "the path's end": "Al100 1.77 5.20 11.38; Al109 3.59 3.11 11.72; O128 3.23 4.65 12.72; H151 3.98 5.26 12.61; Fe155 3.15 4.58 14.86; C156 2.07 5.67 15.72; O157 1.42 6.33 16.40; C158 -1.53 0.75 15.27; O159 -0.75 0.01 15.61; C160 4.23 3.44 15.64; O161 4.90 2.74 16.26; C162 4.42 5.82 15.10; O163 5.20 6.60 15.39; C164 1.88 3.33 15.04; O165 1.08 2.56 15.31"}, "run_times": ["search for the step's paths with the learned potential PET-MAD and D3(BJ) (165 atoms): 7,915 s on 16 vCPUs (Intel Xeon).", "first guesses at the step's saddles with the learned potential PET-MAD and D3(BJ) (165 atoms): 465 s on 16 vCPUs (Intel Xeon).", "searches for saddles and their ends with a learned potential, and not DFT, 3 runs (165 atoms): 37 to 212 s each on one shared H100.", "turning groups about their bonds, with no energies: 3 s on 4 vCPUs (AMD EPYC).", "relaxations with a learned potential, and not DFT, 2 runs (163 to 165 atoms): 32 to 45 s each on one shared H100.", "checks of the proposed structures with the learned potential PET-MAD and D3(BJ), 2 runs (165 atoms): 52 to 290 s each on 8 vCPUs (AMD EPYC).", "r²SCAN+rVV10 relaxation in our DFT code, with the learned potential PET-MAD choosing the steps, 9 runs (154 to 165 atoms): 34 to 467 s each on 16 vCPUs (AMD EPYC, Intel Xeon).", "r²SCAN+rVV10 single point in our DFT code, with a search for lower electronic states, 12 runs (154 to 165 atoms): 48 to 401 s each on 16 vCPUs (AMD EPYC, AMD EPYC 9755, Intel Xeon, Intel Xeon 6975P-C).", "r²SCAN+rVV10 relaxation of a molecule in our DFT code, with the learned potential PET-MAD choosing the steps, 3 runs (2 to 11 atoms): 18 to 405 s each on 8 vCPUs (AMD EPYC, Intel Xeon).", "r²SCAN+rVV10 single point of a molecule in our DFT code, with a search for lower electronic states, 2 runs (2 to 11 atoms): 20 to 88 s each on 8 vCPUs (AMD EPYC 9755).", "r²SCAN+rVV10 search for saddles and their ends in our DFT code, with the learned potential PET-MAD choosing the steps (165 atoms): 3,060 s on 16 vCPUs (AMD EPYC).", "search for the lowest product with the learned potential PET-MAD and D3(BJ) (165 atoms): 704 s on 16 vCPUs (AMD EPYC).", "rev-vdW-DF2 single point of a molecule in our DFT code, with a search for lower electronic states, 2 runs (2 to 11 atoms): 27 to 28 s each on 8 vCPUs (AMD EPYC, Intel Xeon).", "RPBE single point of a molecule in our DFT code, with a search for lower electronic states, 2 runs (2 to 11 atoms): 14 to 17 s each on 8 vCPUs (AMD EPYC, Intel Xeon).", "HSE06-D3(BJ) single point of a molecule in our DFT code, with a search for lower electronic states (11 atoms): 9 s on one H100.", "ωB97M-V single point of a molecule in our DFT code, with a search for lower electronic states (11 atoms): 16 s on one H100.", "HSE06-D3(BJ) single point of a molecule in our DFT code, with a search for lower electronic states (2 atoms): 25 s on 8 vCPUs (Intel Xeon).", "ωB97M-V single point of a molecule in our DFT code, with a search for lower electronic states (2 atoms): 86 s on 8 vCPUs (Intel Xeon).", "rev-vdW-DF2 single point in our DFT code, with a search for lower electronic states (154 atoms): 30 s on 16 vCPUs (AMD EPYC).", "RPBE single point in our DFT code, with a search for lower electronic states (154 atoms): 27 s on 16 vCPUs (AMD EPYC).", "HSE06-D3(BJ) single point in our DFT code, with a search for lower electronic states (154 atoms): 18 s on one H100.", "ωB97M-V single point in our DFT code, with a search for lower electronic states (154 atoms): 21 s on one H200.", "rev-vdW-DF2 single points on 4 structures in our DFT code, with a search for lower electronic states (165 atoms): 291 s on 16 vCPUs (Intel Xeon).", "RPBE single points on 4 structures in our DFT code, with a search for lower electronic states (165 atoms): 192 s on 16 vCPUs (Intel Xeon).", "HSE06-D3(BJ) single points on 4 structures in our DFT code, with a search for lower electronic states (165 atoms): 88 s on one H100.", "ωB97M-V single points on 4 structures in our DFT code, with a search for lower electronic states (165 atoms): 187 s on one H100.", "r²SCAN+rVV10 force constants by finite differences in our DFT code, 5 runs (154 to 165 atoms): 453 to 1,459 s each on 16 vCPUs (AMD EPYC, Intel Xeon).", "r²SCAN+rVV10 force constants by finite differences in our DFT code, 2 runs (2 to 11 atoms): 64 to 452 s each on 8 vCPUs (AMD EPYC 9755, Intel Xeon)."]}